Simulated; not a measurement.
{"formula": "CaAg2Zn2", "space_group": "I4/mmm", "property": "orbital make-up of the electronic states", "method": {"name": "r²SCAN, with Löwdin's projections of the states", "program": "our DFT code", "known_error": "In our tests on 61 crystals, our DFT code and VASP agreed within 0.05 eV on a centre and 1 point on a share nine times in ten, but another choice of orbitals often changes a share by 10 to 60% of itself, and typically moves a centre by 0.1 eV, or by 0.3 for an early metal's d and 0.7 for a metal's p."}, "notes": ["Our DFT code projects the states on free atoms' orbitals, made orthogonal by Löwdin's method, and our own script averages over energy, so counts and shares are approximate.", "A shell's centre is the mean energy of the middle 80% of its filled states, over all its element's atoms, and its marks are the means around their 10% and 90% points. Its count includes its share of the bonds, so a formally empty shell has one too.", "In our tests against measurement (in arXiv:1505.05245 and arXiv:2007.11150), r²SCAN put the d states of Zn and Cd 1.6 to 3.2 eV too high.", "Energies are from the Fermi level, and states are counted down to −12 eV, or −17 for Zn 3d. A shell may have gaps between its marks, so its centre is a mean and needn't be a level. Weight in a distant band can pull a mark far out, and the centre too.", "Densities of states are of both spins, and are converged to about 5%, except beside narrow peaks and in dips. Those at the Fermi level are averaged over about 0.1 eV, so beside a steep edge they take in its tail.", "The empty d shell of Ca is projected on for the shares, and not for the counts.", "The d shell of Ca is wide enough to take in part of the neighbours' states, so its weight at the Fermi level can be too high."], "caution": "Some of these results are doubtful; see the notes after them.", "values": {"filled_shells": {"Ag 4d": {"electrons_per_atom": 9.9, "centre_eV": -5.08, "lower_mark_eV": -6.3, "upper_mark_eV": -4.3}, "Zn 3d": {"electrons_per_atom": 10.0, "centre_eV": -7.57, "lower_mark_eV": -7.9, "upper_mark_eV": -7.0}}, "states_at_the_fermi_level_per_eV_per_atom": 0.4, "mean_states_per_eV_per_atom_in_ranges_from_the_fermi_level": {"−1.5 to 0 eV": 0.35, "−0.3 to 0 eV": 0.37, "0 to 0.3 eV": 0.45, "0 to 1.5 eV": 0.47}, "shares_at_the_fermi_level_percent": {"Ca 3d": 28, "Ag 4d": 4, "Zn 3d": 1, "the rest": 67}, "states_at_the_fermi_level_per_eV_per_atom_of_its_element": {"Ca 3d": 0.57, "Ag 4d": 0.04, "Zn 3d": 0.006}}, "structure": {"cell": {"a": 4.249, "c": 11.087}, "sites": [["Ca", "2a", 0, 0, 0], ["Ag", "4d", 0, 0.5, 0.25], ["Zn", "4e", 0, 0, 0.3901]], "relaxed_in": "r²SCAN", "starting_structure": "a calculated one from the Alexandria database"}, "ground_state": {"method": "r²SCAN", "program": "our DFT code", "energy_above_hull_meV_per_atom": 44, "magnetic_order": "none"}, "notes_on_the_results": {"notes": ["Within 1.5 eV of the Fermi level the density of states, per eV and atom and averaged over about 0.1 eV, is highest (0.49) at +0.90 eV. Within 1.5 eV of the Fermi level it is lowest (0.20) at −1.35 eV.", "The rest of the states lies in shells that aren't named, such as most elements' outer s, or in no orbital, as between the atoms. At the Fermi level it is so large that the named shells are a poor description. Most metals' empty p shells aren't projected on, so their neighbours' counts and shares take in part of that weight."]}, "run_times": {"this_property": ["Our DFT code, r²SCAN single point with density of states, 2 runs (5 atoms, 9×9×9 k-mesh, 17×17×17 k-mesh for the density of states): 35 to 36 s each on 4 vCPUs (AMD EPYC).", "Of these, the runs added for the analysis of the shells (methods run: r²SCAN) used 2.3 vCPU-minutes.", "Of these, the runs added for the analysis of the Fermi level (methods run: r²SCAN) used 2.4 vCPU-minutes.", "A calculation may also rest on runs that weren't added for it."]}}